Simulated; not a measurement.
{"formula": "HgO", "space_group": "P3_221", "property": "spin–orbit splittings at the band edges", "method": {"name": "r²SCAN with spin–orbit coupling", "program": "dft", "known_error": "In our tests on 11 semiconductors with no atom heavier than tellurium, r²SCAN's split-off energies were typically 5% under the measured ones (in Carrier and Wei, arXiv:cond-mat/0403409), while its gaps are usually too narrow, and its spin splittings have had only one test against measurement (Sakano et al., arXiv:1205.3005)."}, "notes": ["The bands, and so the gap, were made self-consistent with spin–orbit coupling, with no atom moved.", "Coordinates of k are in the reciprocal axes of the conventional cell.", "The remaining notes are on the crystal's structure and ground state.", "The gap in r²SCAN+rVV10 is typically 20 to 30% too narrow, by our tests."], "values": {"r²SCAN_gap_without_the_coupling_eV": 1.58, "r²SCAN_gap_with_the_coupling_eV": 1.56, "valence_top_at": "near k = (0.2, 0, 0.41)", "conduction_bottom_at": "near k = (0.04, 0.02, 0)", "valence_spin_splitting_meV": 67, "conduction_spin_splitting_meV": 20}, "measured": ["Measured on HgO (Pnma): band gap 2.2 eV (at an unstated temperature).", "Measured on HgO (Pnma): band gap 2.19 eV (powder, photoconductivity).", "Measured on HgO (Pnma): band gap 1.9 eV (powder)."], "structure": {"cell": {"a": 3.567, "c": 8.732}, "sites": [["Hg", "3a", 0.2426, 0, "2/3"], ["O", "3b", 0.537, 0, "1/6"]], "relaxed_in": "r²SCAN+rVV10", "starting_structure": "a calculated one from the Materials Project"}, "ground_state": {"method": "r²SCAN+rVV10", "program": "dft", "energy_above_hull_meV_per_atom": 0, "magnetic_order": "none"}, "notes_on_the_results": {"notes": ["Without the coupling, neither edge is a threefold level that lies clear of the other bands, so no split-off energy is given.", "Spins at the valence edge: the band's two branches lie 67 meV apart. The edge is a valley away from the k-points at which time reversal makes them meet, so it has no Rashba coefficient. Of such points the band comes nearest to the edge at A, 216 meV lower, near which its branches part by 2αk, with α of 1.36 eV Å along [0 0 1] and next to nothing across it.", "Spins at the conduction edge: the band's two branches lie 20 meV apart. The edge lies 0.112 Å⁻¹ from Γ, where time reversal makes them meet, and 11 meV lower than the band there. Near Γ they part by 2αk, with α of 0.24 eV Å along [0 0 1] and 0.11 across it. But the edge lies in a direction in which they part far less, so it has been moved by something else, and no Rashba coefficient describes it."]}, "run_times": {"this_property": ["r²SCAN single point, 2 runs (6 atoms): 4 s (144 k-points) and 8 s (540 k-points) on 4 vCPUs (AMD EPYC).", "r²SCAN single point with band energies, 3 runs (6 atoms, 144 k-points): from 5 s (bands at 21 k-points) to 9 s (bands at 70 k-points) on 4 vCPUs (AMD EPYC), summing to 19 s.", "r²SCAN+SOC single point with band energies (6 atoms, 144 k-points, with a search for the band edges): 22 s on 16 vCPUs (AMD EPYC).", "Together these used 7.9 vCPU-minutes."]}}